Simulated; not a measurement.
{"series": "A free film of a compound in the phase monoclinic (P2₁/c) with (001) faces, 6 layers of cations thick, at its crystal's own lattice, with 1 × (NH3 taken up) on each face of the cell", "what_changes": "the compound", "about": "These values are gathered from the members' own records, and the series may have further members that aren't given here. A pair of members is compared in the methods that have both. The methods disagree on it if two put it in opposite orders, each by more than any stated margin, and it's otherwise too close to tell if one is within that margin. Signs are counted likewise. A percentage is null where the mean size is within the margin. Agreement between methods doesn't show that they're right.", "quantities": [{"quantity": "the mean surface energy of its two faces, against free NH3 at 0 K, in J/m²", "methods_and_checks": ["Single points, in VASP unless another code is named, on r²SCAN+rVV10 structures that the learned potential PET-MAD searched, at 0 K with static nuclei. One-shot HSE06 is HSE06's energy and levels on r²SCAN+rVV10's orbitals, without self-consistency. r²SCAN+rVV10's adsorption energies of water, with no vibrations, against 10 heats measured on oxides' powders: 39% off on average (our mark is 25%), and 10 are too large in size; the changes between them are 59% off (mark 50%), and 26 of 33 go the right way. This missed our marks. r²SCAN+rVV10's adsorption energies of water and ammonia, with no vibrations, against 6 from thermal desorption off single faces of TiO2 and MgO: 24% off on average (our mark is 25%), and 5 are too large in size; the changes between them are 40% off (mark 50%), and 6 of 6 go the right way. This met our marks. r²SCAN+rVV10's surface energies with water, against 7 measured on powders: 62% off on average (our mark is 25%), and 0 are too large in size; the changes between them are 92% off (mark 50%), and 13 of 17 go the right way. This missed our marks. A search with twice the effort, from another seed, found a lower form, by over 0.02 J/m², in 3 of 34 films with an ending or moved ions that keep their phase. The largest gain was 0.09 J/m², or 8% of their mean surface energy. The records give the forms so found, but a film with no such start may have missed as much."], "members": [{"member": "HfO2", "r²SCAN+rVV10": 1.002, "r²SCAN": 0.877, "PBEsol": 0.761, "LDA": 0.716, "one-shot HSE06": 0.839, "HSE06": 0.834}, {"member": "ZrO2", "r²SCAN+rVV10": 0.923, "r²SCAN": 0.807, "PBEsol": 0.708, "LDA": 0.67, "one-shot HSE06": 0.782, "HSE06": 0.779}, {"member": "Hf0.5Zr0.5O2", "r²SCAN+rVV10": 0.958, "r²SCAN": 0.837, "PBEsol": 0.728, "LDA": 0.685, "one-shot HSE06": 0.805, "HSE06": 0.801}], "agreement": {"margin": 0.02, "all methods": {"on_each_member's_sign": {"agree": 3, "disagree": 0}, "on_each_pair's_order": {"agree": 2, "disagree": 0, "too_close_to_tell": 1}}, "r²SCAN against r²SCAN+rVV10": {"on_each_member's_sign": {"agree": 3, "disagree": 0}, "on_each_pair's_order": {"agree": 3, "disagree": 0}, "mean_difference": -0.121, "mean_absolute_difference_as_percent_of_the_mean_size": 12.6, "mean_absolute_difference_in_changes_between_members_as_percent_of_their_mean_size": 11.4}, "PBEsol against r²SCAN+rVV10": {"on_each_member's_sign": {"agree": 3, "disagree": 0}, "on_each_pair's_order": {"agree": 2, "disagree": 0, "too_close_to_tell": 1}, "mean_difference": -0.229, "mean_absolute_difference_as_percent_of_the_mean_size": 23.8, "mean_absolute_difference_in_changes_between_members_as_percent_of_their_mean_size": 32.9}, "LDA against r²SCAN+rVV10": {"on_each_member's_sign": {"agree": 3, "disagree": 0}, "on_each_pair's_order": {"agree": 2, "disagree": 0, "too_close_to_tell": 1}, "mean_difference": -0.271, "mean_absolute_difference_as_percent_of_the_mean_size": 28.2, "mean_absolute_difference_in_changes_between_members_as_percent_of_their_mean_size": 41.8}, "one-shot HSE06 against r²SCAN+rVV10": {"on_each_member's_sign": {"agree": 3, "disagree": 0}, "on_each_pair's_order": {"agree": 3, "disagree": 0}, "mean_difference": -0.152, "mean_absolute_difference_as_percent_of_the_mean_size": 15.9, "mean_absolute_difference_in_changes_between_members_as_percent_of_their_mean_size": 27.8}, "HSE06 against r²SCAN+rVV10": {"on_each_member's_sign": {"agree": 3, "disagree": 0}, "on_each_pair's_order": {"agree": 3, "disagree": 0}, "mean_difference": -0.156, "mean_absolute_difference_as_percent_of_the_mean_size": 16.3, "mean_absolute_difference_in_changes_between_members_as_percent_of_their_mean_size": 30.4}}}, {"quantity": "the film's energy over the compound's usual crystal, against free NH3 at 0 K, in meV per cation", "methods_and_checks": ["Single points, in VASP unless another code is named, on r²SCAN+rVV10 structures that the learned potential PET-MAD searched, at 0 K with static nuclei. One-shot HSE06 is HSE06's energy and levels on r²SCAN+rVV10's orbitals, without self-consistency. r²SCAN+rVV10's adsorption energies of water, with no vibrations, against 10 heats measured on oxides' powders: 39% off on average (our mark is 25%), and 10 are too large in size; the changes between them are 59% off (mark 50%), and 26 of 33 go the right way. This missed our marks. r²SCAN+rVV10's adsorption energies of water and ammonia, with no vibrations, against 6 from thermal desorption off single faces of TiO2 and MgO: 24% off on average (our mark is 25%), and 5 are too large in size; the changes between them are 40% off (mark 50%), and 6 of 6 go the right way. This met our marks. r²SCAN+rVV10's surface energies with water, against 7 measured on powders: 62% off on average (our mark is 25%), and 0 are too large in size; the changes between them are 92% off (mark 50%), and 13 of 17 go the right way. This missed our marks. A search with twice the effort, from another seed, found a lower form, by over 0.02 J/m², in 3 of 34 films with an ending or moved ions that keep their phase. The largest gain was 0.09 J/m², or 8% of their mean surface energy. The records give the forms so found, but a film with no such start may have missed as much."], "members": [{"member": "HfO2", "r²SCAN+rVV10": 274.9, "r²SCAN": 240.6, "PBEsol": 208.8, "LDA": 196.3, "one-shot HSE06": 230.1, "HSE06": 228.7}, {"member": "ZrO2", "r²SCAN+rVV10": 257.7, "r²SCAN": 225.3, "PBEsol": 197.8, "LDA": 187.1, "one-shot HSE06": 218.5, "HSE06": 217.6}, {"member": "Hf0.5Zr0.5O2", "r²SCAN+rVV10": 265.6, "r²SCAN": 231.9, "PBEsol": 201.5, "LDA": 189.8, "one-shot HSE06": 222.8, "HSE06": 221.7}], "agreement": {"margin": 3.0, "all methods": {"on_each_member's_sign": {"agree": 3, "disagree": 0}, "on_each_pair's_order": {"agree": 2, "disagree": 0, "too_close_to_tell": 1}}, "r²SCAN against r²SCAN+rVV10": {"on_each_member's_sign": {"agree": 3, "disagree": 0}, "on_each_pair's_order": {"agree": 3, "disagree": 0}, "mean_difference": -33.5, "mean_absolute_difference_as_percent_of_the_mean_size": 12.6, "mean_absolute_difference_in_changes_between_members_as_percent_of_their_mean_size": 11.0}, "PBEsol against r²SCAN+rVV10": {"on_each_member's_sign": {"agree": 3, "disagree": 0}, "on_each_pair's_order": {"agree": 3, "disagree": 0}, "mean_difference": -63.4, "mean_absolute_difference_as_percent_of_the_mean_size": 23.8, "mean_absolute_difference_in_changes_between_members_as_percent_of_their_mean_size": 36.0}, "LDA against r²SCAN+rVV10": {"on_each_member's_sign": {"agree": 3, "disagree": 0}, "on_each_pair's_order": {"agree": 2, "disagree": 0, "too_close_to_tell": 1}, "mean_difference": -75.0, "mean_absolute_difference_as_percent_of_the_mean_size": 28.2, "mean_absolute_difference_in_changes_between_members_as_percent_of_their_mean_size": 46.5}, "one-shot HSE06 against r²SCAN+rVV10": {"on_each_member's_sign": {"agree": 3, "disagree": 0}, "on_each_pair's_order": {"agree": 3, "disagree": 0}, "mean_difference": -42.3, "mean_absolute_difference_as_percent_of_the_mean_size": 15.9, "mean_absolute_difference_in_changes_between_members_as_percent_of_their_mean_size": 32.6}, "HSE06 against r²SCAN+rVV10": {"on_each_member's_sign": {"agree": 3, "disagree": 0}, "on_each_pair's_order": {"agree": 3, "disagree": 0}, "mean_difference": -43.4, "mean_absolute_difference_as_percent_of_the_mean_size": 16.3, "mean_absolute_difference_in_changes_between_members_as_percent_of_their_mean_size": 35.5}}}, {"quantity": "the film's gap, in eV", "methods_and_checks": ["Single points, in VASP unless another code is named, on r²SCAN+rVV10 structures that the learned potential PET-MAD searched, at 0 K with static nuclei. One-shot HSE06 is HSE06's energy and levels on r²SCAN+rVV10's orbitals, without self-consistency. The crystals' ionisation energies in HSE06, one-shot or self-consistent, against 9 from photoemission on oxides and GaN: 7% off on average (our mark is 10%), and 3 are too large in size; the changes between them are 71% off (mark 50%), and 24 of 27 go the right way. This missed our marks. A search with twice the effort, from another seed, found a lower form, by over 0.02 J/m², in 3 of 34 films with an ending or moved ions that keep their phase. The largest gain was 0.09 J/m², or 8% of their mean surface energy. The records give the forms so found, but a film with no such start may have missed as much. With hydrogen on the faces, the levels depend on which of several nearly tied arrangements is lowest. In 33 of our first 94 watered films with several forms, those within 0.1 eV of each other differed by over 0.5 eV in the vacuum's step, and by up to 1.9 eV, or 30% of an ionisation energy. One-shot gaps are wider than self-consistent ones by 10% in TiO2, 32% in CeO2, and within 5% of them in our other compounds that had both."], "members": [{"member": "HfO2", "r²SCAN+rVV10": 4.18, "one-shot HSE06": 5.35, "HSE06": 5.27}, {"member": "ZrO2", "r²SCAN+rVV10": 3.7, "one-shot HSE06": 4.85, "HSE06": 4.76}, {"member": "Hf0.5Zr0.5O2", "r²SCAN+rVV10": 3.81, "one-shot HSE06": 4.97, "HSE06": 4.89}], "agreement": {"margin": 0.05, "all methods": {"on_each_member's_sign": {"agree": 3, "disagree": 0}, "on_each_pair's_order": {"agree": 3, "disagree": 0}}, "one-shot HSE06 against r²SCAN+rVV10": {"on_each_member's_sign": {"agree": 3, "disagree": 0}, "on_each_pair's_order": {"agree": 3, "disagree": 0}, "mean_difference": 1.16, "mean_absolute_difference_as_percent_of_the_mean_size": 29.8, "mean_absolute_difference_in_changes_between_members_as_percent_of_their_mean_size": 4.2}, "HSE06 against r²SCAN+rVV10": {"on_each_member's_sign": {"agree": 3, "disagree": 0}, "on_each_pair's_order": {"agree": 3, "disagree": 0}, "mean_difference": 1.08, "mean_absolute_difference_as_percent_of_the_mean_size": 27.6, "mean_absolute_difference_in_changes_between_members_as_percent_of_their_mean_size": 6.3}}}, {"quantity": "the crystal's ionisation energy through the film's faces, as their mean, in eV", "methods_and_checks": ["Single points, in VASP unless another code is named, on r²SCAN+rVV10 structures that the learned potential PET-MAD searched, at 0 K with static nuclei. One-shot HSE06 is HSE06's energy and levels on r²SCAN+rVV10's orbitals, without self-consistency. The crystals' ionisation energies in HSE06, one-shot or self-consistent, against 9 from photoemission on oxides and GaN: 7% off on average (our mark is 10%), and 3 are too large in size; the changes between them are 71% off (mark 50%), and 24 of 27 go the right way. This missed our marks. A search with twice the effort, from another seed, found a lower form, by over 0.02 J/m², in 3 of 34 films with an ending or moved ions that keep their phase. The largest gain was 0.09 J/m², or 8% of their mean surface energy. The records give the forms so found, but a film with no such start may have missed as much. With hydrogen on the faces, the levels depend on which of several nearly tied arrangements is lowest. In 33 of our first 94 watered films with several forms, those within 0.1 eV of each other differed by over 0.5 eV in the vacuum's step, and by up to 1.9 eV, or 30% of an ionisation energy. One-shot gaps are wider than self-consistent ones by 10% in TiO2, 32% in CeO2, and within 5% of them in our other compounds that had both."], "members": [{"member": "HfO2", "r²SCAN+rVV10": 6.43, "one-shot HSE06": 7.17, "HSE06": 7.13}, {"member": "ZrO2", "r²SCAN+rVV10": 6.51, "one-shot HSE06": 7.24, "HSE06": 7.22}, {"member": "Hf0.5Zr0.5O2", "r²SCAN+rVV10": 6.51, "one-shot HSE06": 7.24, "HSE06": 7.21}], "agreement": {"margin": 0.05, "all methods": {"on_each_member's_sign": {"agree": 3, "disagree": 0}, "on_each_pair's_order": {"agree": 2, "disagree": 0, "too_close_to_tell": 1}}, "one-shot HSE06 against r²SCAN+rVV10": {"on_each_member's_sign": {"agree": 3, "disagree": 0}, "on_each_pair's_order": {"agree": 2, "disagree": 0, "too_close_to_tell": 1}, "mean_difference": 0.733, "mean_absolute_difference_as_percent_of_the_mean_size": 11.3, "mean_absolute_difference_in_changes_between_members_as_percent_of_their_mean_size": 12.5}, "HSE06 against r²SCAN+rVV10": {"on_each_member's_sign": {"agree": 3, "disagree": 0}, "on_each_pair's_order": {"agree": 2, "disagree": 0, "too_close_to_tell": 1}, "mean_difference": 0.703, "mean_absolute_difference_as_percent_of_the_mean_size": 10.8, "mean_absolute_difference_in_changes_between_members_as_percent_of_their_mean_size": 12.5}}}, {"quantity": "the energy of the change from the bare film, against free NH3 at 0 K, in eV for each (NH3 taken up)", "methods_and_checks": ["Single points, in VASP unless another code is named, on r²SCAN+rVV10 structures that the learned potential PET-MAD searched, at 0 K with static nuclei. One-shot HSE06 is HSE06's energy and levels on r²SCAN+rVV10's orbitals, without self-consistency. r²SCAN+rVV10's adsorption energies of water, with no vibrations, against 10 heats measured on oxides' powders: 39% off on average (our mark is 25%), and 10 are too large in size; the changes between them are 59% off (mark 50%), and 26 of 33 go the right way. This missed our marks. r²SCAN+rVV10's adsorption energies of water and ammonia, with no vibrations, against 6 from thermal desorption off single faces of TiO2 and MgO: 24% off on average (our mark is 25%), and 5 are too large in size; the changes between them are 40% off (mark 50%), and 6 of 6 go the right way. This met our marks. r²SCAN+rVV10's surface energies with water, against 7 measured on powders: 62% off on average (our mark is 25%), and 0 are too large in size; the changes between them are 92% off (mark 50%), and 13 of 17 go the right way. This missed our marks. A search with twice the effort, from another seed, found a lower form, by over 0.02 J/m², in 3 of 34 films with an ending or moved ions that keep their phase. The largest gain was 0.09 J/m², or 8% of their mean surface energy. The records give the forms so found, but a film with no such start may have missed as much."], "members": [{"member": "HfO2", "r²SCAN+rVV10": -1.697, "r²SCAN": -1.464, "PBEsol": -1.543, "LDA": -2.094, "one-shot HSE06": -1.28, "HSE06": -1.28}, {"member": "ZrO2", "r²SCAN+rVV10": -1.512, "r²SCAN": -1.295, "PBEsol": -1.405, "LDA": -1.959, "one-shot HSE06": -1.162, "HSE06": -1.168}, {"member": "Hf0.5Zr0.5O2", "r²SCAN+rVV10": -1.604, "r²SCAN": -1.383, "PBEsol": -1.48, "LDA": -2.027, "one-shot HSE06": -1.226, "HSE06": -1.229}], "agreement": {"margin": 0.03, "all methods": {"on_each_member's_sign": {"agree": 3, "disagree": 0}, "on_each_pair's_order": {"agree": 3, "disagree": 0}}, "r²SCAN against r²SCAN+rVV10": {"on_each_member's_sign": {"agree": 3, "disagree": 0}, "on_each_pair's_order": {"agree": 3, "disagree": 0}, "mean_difference": 0.224, "mean_absolute_difference_as_percent_of_the_mean_size": 13.9, "mean_absolute_difference_in_changes_between_members_as_percent_of_their_mean_size": 8.6}, "PBEsol against r²SCAN+rVV10": {"on_each_member's_sign": {"agree": 3, "disagree": 0}, "on_each_pair's_order": {"agree": 3, "disagree": 0}, "mean_difference": 0.128, "mean_absolute_difference_as_percent_of_the_mean_size": 8.0, "mean_absolute_difference_in_changes_between_members_as_percent_of_their_mean_size": 25.4}, "LDA against r²SCAN+rVV10": {"on_each_member's_sign": {"agree": 3, "disagree": 0}, "on_each_pair's_order": {"agree": 3, "disagree": 0}, "mean_difference": -0.422, "mean_absolute_difference_as_percent_of_the_mean_size": 26.3, "mean_absolute_difference_in_changes_between_members_as_percent_of_their_mean_size": 27.0}, "one-shot HSE06 against r²SCAN+rVV10": {"on_each_member's_sign": {"agree": 3, "disagree": 0}, "on_each_pair's_order": {"agree": 3, "disagree": 0}, "mean_difference": 0.382, "mean_absolute_difference_as_percent_of_the_mean_size": 23.8, "mean_absolute_difference_in_changes_between_members_as_percent_of_their_mean_size": 36.2}, "HSE06 against r²SCAN+rVV10": {"on_each_member's_sign": {"agree": 3, "disagree": 0}, "on_each_pair's_order": {"agree": 3, "disagree": 0}, "mean_difference": 0.379, "mean_absolute_difference_as_percent_of_the_mean_size": 23.6, "mean_absolute_difference_in_changes_between_members_as_percent_of_their_mean_size": 39.5}}}, {"quantity": "the mean surface stress, in N/m", "methods_and_checks": ["Single points, in VASP unless another code is named, on r²SCAN+rVV10 structures that the learned potential PET-MAD searched, at 0 K with static nuclei. One-shot HSE06 is HSE06's energy and levels on r²SCAN+rVV10's orbitals, without self-consistency. It hasn't been checked against measurements. A search with twice the effort, from another seed, found a lower form, by over 0.02 J/m², in 3 of 34 films with an ending or moved ions that keep their phase. The largest gain was 0.09 J/m², or 8% of their mean surface energy. The records give the forms so found, but a film with no such start may have missed as much."], "members": [{"member": "HfO2", "r²SCAN+rVV10": 0.47}, {"member": "ZrO2", "r²SCAN+rVV10": 0.21}, {"member": "Hf0.5Zr0.5O2", "r²SCAN+rVV10": 0.24}]}]}